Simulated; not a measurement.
{"film": "amorphous Ga–Zn oxide (Ga:Zn = 5:1)", "defect": "an oxygen vacancy", "method": "Plane-wave PAW DFT in VASP 6.6.1, with the potentials In_d, Ga_d_GW, Zn, O and H, at 450 eV, in a periodic amorphous cell of about 72 metal atoms, made self-consistent at the one k-point (¼, ¼, ¼). Each run begins with a rough one in PBEsol, which in a charged cell gives a BRMIX warning, as it starts from neutral atoms. Every run is a single point at a structure that r²SCAN relaxed in our DFT code, in a cell that a learned potential had quenched. A defect's structure is a minimum from a search about one site. It needn't be the lowest there, nor its charge the stable one. The cell has one defect for about 100 O, and a uniform background cancels any charge. Its O are matched to the perfect film's by the least movement, which also names any vacant site, and a distance from the defect is from the nearest of that site and its H. r²SCAN and LAK are meta-GGAs, and HSE06 is a screened hybrid. A shift is a core electron's binding energy, as XPS sees it, less its element's mean in the perfect cell. An initial-state shift has no hole, and is that of the depth of r²SCAN's 1s level, for the metals too. A shift with the hole comes from the cost in total energy of taking an electron from one atom's O 1s, In 3d, Ga 2p or Zn 2p shell and out of the cell, while the valence electrons relax, without spin, and the atoms and the other core electrons are held. That cost less the 1s level's depth is set against its mean over eight O, or two atoms of that metal, drawn at random from the perfect cell, and the difference is added to the initial-state shift. A defect's cell is aligned with the perfect one on the levels of the half of the atoms that lie furthest from the defect. The atoms described are any hydroxyl's O, the nearest metal to any H on metal and, where electrons are trapped, the nearby metal or pair of metals whose spheres gain most s electrons in r²SCAN. Beside an H, those must also match the metals that hold the electrons in our DFT code. If that leaves no O or no metal, the most changed one is added, which is that within 4 Å whose 1s level the defect moves most, up or down. In, Ga and Zn count as bonded to O within 2.65, 2.35 and 2.5 Å, and to H within 2.45, 2.2 and 2.25, and H to O within 1.3.", "film's_making": "The film is modelled by 8 cubic, periodic and stoichiometric cells of 174 atoms, with no surface and no hydrogen of their own. A learned potential cooled each from a melt, at 10 K/ps from 1,900 to 700 K, at no pressure. r²SCAN relaxed the cells to zero pressure, though a cube keeps a shear stress of about 1 GPa, and aged them: it put a vacancy (neutral, and +2) or a proton at each O, or a hydride beside each metal atom, relaxed, undid that and relaxed again, and kept any form that was over 0.04 eV lower with no O–O or metal–metal bond. A wider search can still find lower ones. A sputtered or ALD film isn't made so, and its structure may differ.", "known_errors": "An initial-state shift can have the wrong sign beside a defect: in our first 450 or so defects, r²SCAN's hole added 0.4 to 1.0 eV at a hydroxyl, and took 0.3 to 1.0 eV from a metal with trapped electrons, 0.2 ± 0.1 from a hydride's metal and 0.1 ± 0.2 from an O beside a vacancy. Beside a charged defect that was alone, with no free carriers, the shifts would be roughly 0.2 eV higher for each positive charge and lower for each negative one, which can be 100% of them, and that isn't added. The few drawn atoms leave the zero of the shifts with a hole unsure by about 0.04 eV, or 8% of a shift of 0.5 eV. In five defects' cells, a cutoff of 600 eV or four k-points moved r²SCAN's shifts by at most 0.01 eV, or 2% of their mean size. Between gases, such shifts were within about 5% of those of PySCF with all electrons, though each metal had only two or three gases. No larger cell was tried, and no second code has repeated a film.", "lab_check": "Against hydroxyls' measured O 1s shifts in eight crystalline hydroxides and oxyhydroxides, r²SCAN's were 14% (0.16 eV) off on average, mostly too small, which passes our bar of 25%. LAK's and HSE06's were 12% off. In amorphous InGaZnO₄, ZnGa₂O₄ and ZnAl₂O₄, seven separations of O 1s from a metal's line, less the same in that metal's own oxide, were 92% (0.23 eV) off in r²SCAN, which misses that bar, though the sources themselves scatter by 0.1 to 0.3 eV. The shifts of metal–metal bonds in GaSe and InSe had the right sign and were 33% too small, but are too few for a test. No shift at a vacancy or a hydride was checked.", "series": "XPS shifts: oxygen vacancies in amorphous Ga–Zn oxide (Ga:Zn = 5:1)", "cell": {"name": "cell 3, site 92", "atoms_with_no_defect": "Ga60 Zn12 O102", "side_Å": 12.83, "film's_density_g/cm³": 5.2}, "charge": "0", "metals_about_the_vacant_site_in_the_perfect_film": "Ga3", "atoms_within_4_Å_of_the_defect_or_described_below,_by_their_numbers_in_this_cell,_xyz_in_Å": "the vacant site: 0.00 0.00 0.00; Ga 40: -1.36 -0.14 0.67; Ga 48: 1.08 -1.15 0.80; Ga 33: -0.16 1.61 -1.78; O 159: 1.38 2.06 -0.76; O 73: -0.66 0.07 -2.62; O 83: -2.56 -0.79 -0.73; O 134: 2.87 -0.90 0.24; O 92: 1.12 -0.76 2.71; O 115: -1.73 -1.17 2.22; O 135: -2.54 1.26 1.18; O 112: 1.89 -0.11 -2.48; Zn 68: 2.91 0.78 -0.94; O 163: 1.03 -2.99 0.55; O 129: -1.63 2.68 -1.45; Ga 34: -2.37 -0.38 -2.56; O 89: 0.05 -2.90 -2.37; Ga 52: 1.29 -1.75 -3.08; Ga 14: -0.41 -1.33 3.54", "about_this_form": ["Ga 33 gains under 0.2 e of Bader charge in our DFT code's r²SCAN, or a tenth of the two trapped electrons, so it isn't counted as sharing them."], "atoms": [{"line": "O 1s of atom 159", "is": "the most changed O within 4 Å", "neighbours_(and_how_many_O_each_metal_has)": "Ga at 1.83 Å (4 O), Ga at 1.91 Å (4 O), Zn at 2.00 Å (5 O)", "from_the_defect_Å": 2.59, "in_the_perfect_film": "Ga at 1.79 Å (4 O), Zn at 1.94 Å (5 O), Ga at 1.97 Å (6 O)", "moved_from_there_Å": 0.22, "initial-state_shift_in_r²SCAN_eV": 0.37, "of_which_the_change_from_the_perfect_film_eV": 0.68, "shift_with_the_hole_eV": {"r²SCAN": 0.27, "LAK": 0.27, "HSE06": 0.29}}, {"line": "Ga 2p of atom 40", "is": "a metal with a share of the trapped electrons", "neighbours": "O at 1.90, 1.90 and 1.96 Å; nearest metal Ga at 2.64 Å", "from_the_defect_Å": 1.52, "in_the_perfect_film": "O at 1.82, 1.82, 1.86 and 1.88 Å; nearest metal Ga at 3.13 Å", "moved_from_there_Å": 0.36, "s_electrons_gained_in_r²SCAN": 0.1, "initial-state_shift_in_r²SCAN_eV": 0.19, "of_which_the_change_from_the_perfect_film_eV": 0.01, "shift_with_the_hole_eV": {"r²SCAN": -0.26, "LAK": -0.26, "HSE06": -0.29}}, {"line": "Ga 2p of atom 33", "is": "a metal that gains s electrons but holds little of the trapped ones", "neighbours": "O at 1.82, 1.85, 1.90 and 1.91 Å; nearest metal Ga at 2.80 Å", "from_the_defect_Å": 2.4, "in_the_perfect_film": "O at 1.97, 1.97, 1.99, 2.01, 2.06 and 2.20 Å; nearest metal Ga at 2.77 Å", "moved_from_there_Å": 0.49, "s_electrons_gained_in_r²SCAN": 0.08, "initial-state_shift_in_r²SCAN_eV": 0.15, "of_which_the_change_from_the_perfect_film_eV": 0.11, "shift_with_the_hole_eV": {"r²SCAN": 0.04, "LAK": 0.05, "HSE06": 0.04}}], "other_atoms_within_4_Å": {"columns": "the atom (and its neighbours), its distance from the defect in Å, its initial-state shift in r²SCAN, and the change in that from the perfect film, in eV", "rows": ["Ga 48 (3 O, was 4 O) 1.77 0.11 0.09", "O 73 (Ga2, was Ga3) 2.70 -0.49 -0.14", "O 83 (Ga3) 2.78 0.34 -0.24", "O 134 (Ga2Zn2) 3.02 0.07 -0.04", "O 92 (Ga3) 3.03 0.19 -0.21", "O 115 (Ga3) 3.04 0.17 -0.35", "O 135 (Ga2Zn) 3.07 -0.24 -0.21", "O 112 (Ga2Zn, was Ga3Zn) 3.12 -0.14 0.02", "Zn 68 (5 O) 3.16 0.02 0.12", "O 163 (GaZn2) 3.21 -0.54 -0.09", "O 129 (Ga2Zn) 3.46 0.09 0.22", "Ga 34 (4 O) 3.51 0.16 -0.11", "O 89 (Ga2Zn) 3.75 0.28 0.37", "Ga 52 (4 O, was 5 O) 3.77 0.18 0.24", "Ga 14 (4 O) 3.81 -0.15 -0.18"]}, "initial-state_shifts_in_r²SCAN_of_the_cell's_101_O": {"mean_change_from_the_perfect_film_of_the_11_within_4_Å_eV": 0.0, "greatest_eV": {"here": 0.98, "at_the_same_sites_in_the_perfect_film": 0.97}, "number_over_+0.8_eV": {"here": 4, "at_the_same_sites_in_the_perfect_film": 2}}, "mean_seconds_for_one_hole_on_16_vCPUs,_with_the_last_two_starting_from_r²SCAN's_orbitals": {"the start in PBEsol": 276, "r²SCAN": 342, "LAK": 471, "HSE06": 3838}, "run_times": ["r²SCAN ground state, with core levels and field gradients, in VASP, 2 runs (173 to 174 atoms): 633 to 659 s each on 16 vCPUs (Intel Xeon).", "single points with a core hole in r²SCAN, then LAK, then HSE06, in VASP, 3 runs (173 atoms): 2,702 to 8,766 s each on 16 vCPUs (AMD EPYC, Intel Xeon).", "LAK ground state, with core levels and field gradients, in VASP (173 atoms): 556 s on 16 vCPUs (Intel Xeon).", "HSE06 ground state, with core levels and field gradients, in VASP (173 atoms): 2,709 s on 16 vCPUs (AMD EPYC)."]}